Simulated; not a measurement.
{"formula": "LaAgTe2", "space_group": "P2/m", "property": "band gap under pressure", "method": {"name": "r²SCAN+rVV10, from cells of slightly less and more volume with the shape and atoms relaxed, at 0 K", "program": "dft", "known_error": "In our tests of r²SCAN on nine mostly stiff crystals without moments, the gap's dE/d ln V was on average 1.0 eV from the measured one and its dE/dP 7 meV per GPa, though a soft crystal's error per GPa can be many times that."}, "notes": ["The slopes leave out spin–orbit coupling, which can change them.", "The remaining notes are on the crystal's structure and ground state.", "r²SCAN+rVV10 puts Cu's and Ag's filled d levels too high, so such a compound's gap is typically 0.6 to 1.1 eV too narrow, and can close.", "With spin–orbit coupling a gap in r²SCAN+rVV10 is usually too narrow, so it needn't be nearer the real one than the gap without."], "values": {"gap_slope_with_pressure_meV_per_GPa": -94.2, "gap_slope_with_log_volume_eV": 3.6, "least_direct_gap_slope_with_log_volume_eV": 3.98, "hydrostatic_bulk_modulus_GPa": 38.2}, "structure": {"cell": {"a": 7.242, "b": 4.625, "c": 7.984, "beta": 91.77}, "sites": [["Ag", "2m", 0.3612, 0, 0.3456], ["La", "1a", 0, 0, 0], ["La", "1f", 0, 0.5, 0.5], ["Te", "2m", 0.2483, 0, 0.6791], ["Te", "2n", 0.2538, 0.5, 0.1674]], "relaxed_in": "r²SCAN+rVV10", "starting_structure": "a calculated one, made by putting other elements into a structure from the Materials Project or the Crystallography Open Database and relaxing it with the learned potential PET-OMat"}, "ground_state": {"method": "r²SCAN+rVV10", "program": "dft", "energy_above_hull_meV_per_atom": 68, "band_gap_eV": 1.22, "band_gap_with_spin_orbit_eV": 1.02, "magnetic_order": "none"}, "notes_on_the_results": {"notes": ["With 2% less and more volume (steps of 0.02 in ln V), and the shape and atoms relaxed, the pressure changes by +0.80 and −0.73 GPa, which is a bulk modulus of 38.2 GPa. Each 1% of volume changes a by 0.37%, b by 0.28% and c by 0.35%, and the angles too.", "The r²SCAN+rVV10 gap changes by −75 meV when squeezed and by +69 meV when stretched, so dE/d ln V is 3.60 eV and dE/dP is −94.2 meV per GPa.", "The least direct gap changes by −83 meV when squeezed and by +76 meV when stretched, so its dE/d ln V is 3.98 eV and its dE/dP is −104.2 meV per GPa.", "The remaining notes are on the crystal's structure and ground state.", "Another structure of this formula, one from Alexandria in space group P2_1/c, lies 62 meV per atom below the crystal."]}, "run_times": {"this_property": ["r²SCAN+rVV10 relaxation in a fixed cell, 7 runs (8 atoms, 144 k-points): from 9 s (1 step) to 32 s (4 steps) on 16 vCPUs, summing to 2.4 min.", "r²SCAN+rVV10 single point with band energies, 3 runs (8 atoms, bands at 59 k-points): from 7 s to 10 s (both of those: 48 k-points) on 16 vCPUs (Intel Xeon), summing to 26 s.", "Together these used 45 vCPU-minutes."]}}